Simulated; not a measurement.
{"formula": "CaMg3Si4O12", "space_group": "C2", "property": "band gap under pressure", "method": {"name": "r²SCAN, from cells of slightly less and more volume with the shape and atoms relaxed, at 0 K", "program": "dft", "known_error": "In our tests of r²SCAN on nine mostly stiff crystals without moments, the gap's dE/d ln V was on average 1.0 eV from the measured one and its dE/dP 7 meV per GPa, though a soft crystal's error per GPa can be many times that."}, "notes": ["The remaining notes are on the crystal's structure and ground state.", "The gap in r²SCAN is typically 20 to 30% too narrow, by our tests."], "structure": {"cell": {"a": 9.721, "b": 8.889, "c": 5.247, "beta": 107.2}, "sites": [["Ca", "2a", 0, 0.0005, 0], ["Mg", "2a", 0, 0.6086, 0], ["Mg", "2b", 0, 0.447, 0.5], ["Mg", "2b", 0, 0.7966, 0.5], ["Si", "4c", 0.2068, 0.2908, 1.0033], ["Si", "4c", 0.2103, 0.1064, 0.5109], ["O", "4c", 0.1157, 0.6105, 0.3944], ["O", "4c", 0.1199, 0.7896, 0.8969], ["O", "4c", 0.1231, 0.4432, 0.8887], ["O", "4c", 0.1388, 0.9467, 0.4226], ["O", "4c", 0.1476, 0.2179, 0.2443], ["O", "4c", 0.1495, 0.1699, 0.7521]], "relaxed_in": "r²SCAN", "starting_structure": "a calculated one from the Materials Project"}, "values": {"gap_slope_with_pressure_meV_per_GPa": 55.8, "gap_slope_with_log_volume_eV": -5.28, "least_direct_gap_slope_with_log_volume_eV": -5.69, "hydrostatic_bulk_modulus_GPa": 94.6}, "ground_state": {"method": "r²SCAN", "program": "dft", "energy_above_hull_meV_per_atom": 16, "band_gap_eV": 5.67, "magnetic_order": "none"}, "notes_on_the_results": {"notes": ["With 2% less and more volume (steps of 0.02 in ln V), and the shape and atoms relaxed, the pressure changes by +1.98 and −1.80 GPa, which is a bulk modulus of 94.6 GPa. Each 1% of volume changes a by 0.35%, b by 0.42% and c by 0.40%, and the angles too.", "The r²SCAN gap changes by +107 meV when squeezed and by −105 meV when stretched, so dE/d ln V is −5.28 eV and dE/dP is 55.8 meV per GPa.", "The least direct gap changes by +115 meV when squeezed and by −112 meV when stretched, so its dE/d ln V is −5.69 eV and its dE/dP is 60.2 meV per GPa."]}, "run_times": {"this_property": ["r²SCAN relaxation in a fixed cell, 7 runs (20 atoms, 175 k-points): from 22 s (3 steps) to 41 s (5 steps) on 16 vCPUs (AMD EPYC), summing to 3.6 min.", "r²SCAN single point with band energies, 3 runs (20 atoms, 45 k-points, bands at 58 k-points): 11 to 13 s each on 16 vCPUs (AMD EPYC), summing to 36 s.", "Together these used 67 vCPU-minutes."]}}